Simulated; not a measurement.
{"formula": "Zn2TiO4", "space_group": "P4_322", "property": "point defect", "of": {"defect": "interstitial Zn"}, "method": {"name": "HSE06 supercell at one k-point, with the atoms held where r²SCAN left them after a search in PBEsol, and corrected for its size", "program": "VASP 6.6.1, with our DFT code for the band gap and the permittivities, and pydefect 0.10.1 for the correction", "known_error": "This sort of defect wasn't checked systematically, but donors' levels deeper than 0.1 eV were 0.3 eV from measured ones on average, and anion vacancies' 0.5 eV."}, "notes": ["Charges from +2 to 0 were calculated, in a supercell of 112 atoms whose images lie 11.9 Å apart. There, at one mean-value k-point, away from Γ, VASP relaxed six defect structures with PBEsol, and then, with r²SCAN, the best at each charge that the defect held. A relaxation stops, often at its first step in the second functional, once it is predicted to gain under 4 meV more in the first or 8 meV in the second, and that gain is counted. One that runs out of steps may have up to 50 meV left. The size correction (after Kumagai and Oba) uses a static permittivity of 20 to 27 by axis.", "Each charge's spin was chosen at a k-point that splits degenerate levels, and in PBEsol unless another came close there, so a higher one may be the true one. Only its likeliest places were calculated, so a lower one may have been missed. Only the nearest neighbours are listed, so longer bonds may be left out.", "In such a compound of Ti, HSE06's gap may be too wide as well as too narrow, and the levels' depths err with it.", "The remaining notes are on the crystal's structure and ground state.", "The gap in r²SCAN is typically 20 to 30% too narrow, by our tests."], "caution": "Some of these results are doubtful; see the notes after them.", "structure": {"cell": {"a": 5.999, "c": 8.38}, "sites": [["Zn", "4a", 0, 0.2432, 0], ["Zn", "4c", 0.2534, 0.2534, 0.625], ["Ti", "4b", 0.5, 0.2376, 0], ["O", "8d", 0.0244, 0.2646, 0.2503], ["O", "8d", 0.265, 0.4844, 0.0168]], "relaxed_in": "r²SCAN", "starting_structure": "a measured one from the Crystallography Open Database"}, "values": {"host_band_gap_eV": 4.16, "stable_charges": [2, 1, 0], "further_charges_may_be_stable": true, "transition_levels": [{"charges": "+2/+1", "above_valence_band_eV": 3.53, "below_conduction_band_eV": 0.63}, {"charges": "+1/0", "above_valence_band_eV": null, "below_conduction_band_eV": null}]}, "ground_state": {"method": "r²SCAN", "program": "our DFT code", "energy_above_hull_meV_per_atom": 13, "magnetic_order": "none"}, "notes_on_the_results": {"notes": ["VASP then ran HSE06 on two of the defect's structures and on the perfect cell, with the atoms held. Those are the states that were stable in r²SCAN or might become so, and the hybrid hasn't tested any other charge. The valence-band top is the perfect cell's highest level, moved by r²SCAN's step from its k-point to the true top, and the gap of 4.2 eV is HSE06's by our DFT code.", "As the Fermi level rises through the gap, the defect's charge goes from +2 to +1, then 0. (+2/+1) lies 3.53 eV above the valence-band top and 0.63 eV below the conduction-band bottom. (+1/0) isn't settled: at a charge of 0, a further electron may well be held like the one before it, but this method can't show by how much. It isn't known whether the defect can turn negative.", "Counting from the valence-band top, the study from r²SCAN's energies, in the same gap, has (+2/+1) at 3.45 eV; (+1/0) not settled. That study's energy at a charge of +1 isn't plain r²SCAN's, whose self-interaction tends to spread a carrier. The trapped electron's energy is taken from its orbital, as calculated in the same structure without that carrier.", "At a charge of +2, it has 4 O at 1.90 to 1.96 Å. At a charge of +1, with one unpaired electron and 69% of the atoms' spin on one Ti, it has 4 O at 1.91 to 1.96 Å.", "With self-interaction taken out, the study in r²SCAN traps an electron 0.71 eV from the conduction-band bottom, at a charge of +1. Methods can differ by half an eV or more on such a carrier, even on one structure."]}, "run_times": {"this_property": ["Our DFT code, r²SCAN single point (28 atoms, 36 k-points): 11 s on 4 vCPUs (AMD EPYC 9R45).", "Our DFT code, HSE06 single point with band energies (28 atoms, 32 k-points, bands at 3 k-points): 2.1 min on 16 vCPUs (AMD EPYC).", "Our DFT code, r²SCAN single point with band energies (28 atoms, 64 k-points, bands at 4 k-points): 30 s on 4 vCPUs (AMD EPYC).", "Our DFT code, r²SCAN DFPT Γ-point phonons, permittivity and Born charges with their ground state (28 atoms, 64 k-points, further k-points of its own for the field's response): 11 min on 4 vCPUs (Intel Xeon Platinum 8259CL).", "pydefect, finite-size charge corrections, 15 runs: 2 to 5 s each on 4 vCPUs (AMD EPYC), summing to 42 s.", "Its runs, timed or not, include those on the perfect crystal, and the semilocal search for the defect's structures."]}}